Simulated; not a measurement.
{"conductor": "NbAs (TaAs type)", "space_group": "I4_1md (109)", "shape": "a free-standing wire along [100]", "atoms_in_the_bare_cut's_repeat": "Nb5As5", "nominal_diameter_nm_at_r²SCAN's_lattice": 0.81, "series": ["The wires of NbAs (TaAs type) along [100]", "Conductors' bare wires of about 0.8 nm in diameter"], "about": "The ballistic conductance counts the channels that are open along the current, with the atoms at rest. It's the most that this perfect periodic structure could pass, with ideal contacts, and isn't a resistivity: a real line conducts far less once it's longer than a mean free path, and roughness can scatter its surface's states most.", "method": "Plane-wave PAW DFT in VASP, in r²SCAN, PBEsol, RPBE and PBEsol+SOC, at 450 eV, with the datasets As and Nb_pv, about 11 Å of vacuum and no dipole correction. The structure is r²SCAN's, and in PBEsol and RPBE it's scaled evenly to that method's own bulk volume, without being relaxed again. PBEsol+SOC adds spin–orbit coupling to PBEsol's converged potential, without further self-consistency. The self-consistent run, which gives the work function, has a Gaussian smearing of 0.06 eV, and k-points that span 60 Å or more. In its fixed potential we took the bands and their slopes at 111 k-points in r²SCAN, on a mesh that is 9 times as fine near the Fermi level. Our own script then continued each level linearly across its cell of that mesh, found the chemical potential at 300 K, and averaged the number of open channels over the electrons' energies. The bulk's values are calculated likewise, along the same direction, with our tests' finer mesh and shorter step, which may still leave them a few per cent too high. The nominal diameter and cross-section are those of a cylinder that holds the conductor's atoms at the bulk's mean volume for an atom. The excess energy is at 0 K, over as much of the bulk crystal as its atoms make. 1 fΩ m² is 10⁻¹⁵ Ω m², and one quantum is 77.5 µS.", "structure_found_by": "Of the round cuts of about this diameter through the crystal, we took the one that breaks the fewest bonds for its girth and keeps near the formula, by a count of bonds and not by DFT. It keeps r²SCAN's bulk lattice along its axis, in the shortest repeat. PBEsol relaxed all its atoms, both as cut and from a shaken start with no symmetry. The shaken one ended no lower, to within 5 meV, so r²SCAN then relaxed the other. Longer repeats and other packings weren't searched, so it needn't be the lowest form, and a real wire might reconstruct or break up. r²SCAN's relaxation has 0.1 eV of smearing, and k-points that span 40 Å or more. With those it also tried a start with parallel moments and one with mixed signs. No moment of 0.1 μB stayed that lowers the cell by 3 meV, so the final runs start with no spin. r²SCAN was also searched again with its final run's settings, from parallel and mixed moments, and the lowest settled state is taken if it's over 3 meV lower, in that method alone and with no further relaxation.", "tests": "Our sums gave free electrons' exact conductance within 1% in one, two and three dimensions, but they can miscount at a node or a small gap, usually upwards, unless the mesh there is very fine. Several metals' bulk conductances are within about 1% of those that a second code, our DFT code, gave by another method, and CoSi's and CuAl2's within 3%. A finer mesh moved most tested bulks' by at most about 1%. In six wires, of Cu, Ru, Mo, NiAl, CoSi and NbAs, a cutoff of 600 eV, 5 Å more vacuum or denser k-points in the self-consistent run moved r²SCAN's conductance by at most 1.3%, its excess energy by 0.2% and its work function by 0.09 eV (2%). Two other settings matter more. ", "lab_check": "The conductance hasn't been checked against measurements. The work functions missed our check, on 24 clean faces of ten elements, in films of 1.5 nm or more, against Derry, Kern and Worth's recommended values (as arXiv:1902.07811 quotes them). On average r²SCAN's were 0.28 eV (5.9%) off, PBEsol's 0.20 eV (4.2%) and RPBE's 0.41 eV (8.7%), mostly too low, where our mark was 5%. Their changes between faces were 38 to 43% off, against a mark of 35%, though about 89% had the right sign.", "doubts": ["Some of these results are doubtful; see the notes after them."], "results": {"r²SCAN": {"ballistic_conductance_along": {"[100]": {"in_quanta_of_2e2_over_h": 2.28, "per_area_of_the_cross_section_per_fOhm_m2": 0.346, "the_bulk's_per_fOhm_m2": 0.0468, "over_the_bulk's": 7.39, "quanta_with_the_chemical_potential_shifted_by_eV": {"-0.2": 2.24, "-0.1": 2.01, "+0.1": 3.77, "+0.2": 3.97}, "conductivity_over_the_bulk's_if_all_states_had_one_lifetime": 7.97}}, "density_of_states_at_the_chemical_potential_per_eV_and_atom_of_the_conductor": 0.271, "the_bulk's_density_of_states": 0.0445, "work_function_eV": 4.12, "excess_energy_eV_per_atom": 0.849, "excess_energy_per_nominal_surface_J_m2": 1.55}, "PBEsol": {"lengths_scaled_by": 0.9915, "ballistic_conductance_along": {"[100]": {"in_quanta_of_2e2_over_h": 2.24, "per_area_of_the_cross_section_per_fOhm_m2": 0.345, "the_bulk's_per_fOhm_m2": 0.0501, "over_the_bulk's": 6.89, "quanta_with_the_chemical_potential_shifted_by_eV": {"-0.2": 3.04, "-0.1": 2.05, "+0.1": 3.73, "+0.2": 3.98}, "conductivity_over_the_bulk's_if_all_states_had_one_lifetime": 7.59}}, "density_of_states_at_the_chemical_potential_per_eV_and_atom_of_the_conductor": 0.25, "the_bulk's_density_of_states": 0.0483, "work_function_eV": 4.23, "excess_energy_eV_per_atom": 0.936, "excess_energy_per_nominal_surface_J_m2": 1.73}, "RPBE": {"lengths_scaled_by": 1.0074, "ballistic_conductance_along": {"[100]": {"in_quanta_of_2e2_over_h": 2.33, "per_area_of_the_cross_section_per_fOhm_m2": 0.348, "the_bulk's_per_fOhm_m2": 0.0495, "over_the_bulk's": 7.03, "quanta_with_the_chemical_potential_shifted_by_eV": {"-0.2": 3.22, "-0.1": 2.06, "+0.1": 3.8, "+0.2": 3.96}, "conductivity_over_the_bulk's_if_all_states_had_one_lifetime": 7.63}}, "density_of_states_at_the_chemical_potential_per_eV_and_atom_of_the_conductor": 0.302, "the_bulk's_density_of_states": 0.0529, "work_function_eV": 4.02, "excess_energy_eV_per_atom": 0.691, "excess_energy_per_nominal_surface_J_m2": 1.24}, "PBEsol+SOC": {"lengths_scaled_by": 0.9915, "ballistic_conductance_along": {"[100]": {"in_quanta_of_2e2_over_h": 2.22, "per_area_of_the_cross_section_per_fOhm_m2": 0.343, "the_bulk's_per_fOhm_m2": 0.0419, "over_the_bulk's": 8.17, "quanta_with_the_chemical_potential_shifted_by_eV": {"-0.2": 3.07, "-0.1": 2.05, "+0.1": 3.68, "+0.2": 3.97}, "conductivity_over_the_bulk's_if_all_states_had_one_lifetime": 9.78}}, "density_of_states_at_the_chemical_potential_per_eV_and_atom_of_the_conductor": 0.246, "the_bulk's_density_of_states": 0.0473}}, "agreement_on_the_conductance_per_area": {"[100]": {"range_across_methods_as_percent_of_their_mean": 1, "it_is": "above the bulk's in every method"}}, "inside_the_wire": {"about": "In r²SCAN. The shares of the conductance along [100] weigh each state by its projections on the atoms' spheres, which favour d orbitals.", "a_bond_joins_atoms_of_the_ideal_cut_within_A": 3.16, "percent_of_the_bulk's_bonds_lost": 27, "mean_change_in_a_bond's_length_percent": 0.6, "widest_distance_across_between_nuclei_A": 7.8, "percent_of_atoms_that_lost_a_bond": 80, "percent_of_the_conductance_on_those": 86}, "structure_in_r²SCAN": {"repeat_A": [[3.4692, 0.0, 0.0]], "currents'_directions": {"[100]": [1.0, 0.0, 0.0]}, "atoms_A": [["As", 1.735, 4.55, 6.576], ["Nb", 0.0, 4.55, 8.629], ["Nb", 0.0, 6.552, 6.397], ["As", 1.735, 6.188, 9.921], ["Nb", 0.0, 2.548, 6.397], ["As", 1.735, 2.912, 9.921], ["As", 1.735, 8.471, 6.829], ["Nb", 0.0, 7.63, 8.654], ["As", 1.735, 0.629, 6.83], ["Nb", 0.0, 1.47, 8.654]]}, "notes_on_the_results": {"doubts": ["In r²SCAN, PBEsol, RPBE and PBEsol+SOC the conductance changes by over half within 0.1 eV of the chemical potential, so a small error in the levels would move it much."]}, "run_times": ["r²SCAN relaxation of a bulk crystal, in VASP, 2 runs (4 atoms): 49 to 277 s each on 16 vCPUs (AMD EPYC).", "r²SCAN bands of a bulk crystal, in VASP (4 atoms): 8,225 s on 32 vCPUs (AMD EPYC).", "PBEsol relaxation of a bulk crystal, in VASP, 2 runs (4 atoms): 22 to 97 s each on 16 vCPUs (AMD EPYC, Intel Xeon).", "PBEsol bands of a bulk crystal, in VASP (4 atoms): 2,937 s on 32 vCPUs (AMD EPYC).", "RPBE relaxation of a bulk crystal, in VASP, 2 runs (4 atoms): 27 to 112 s each on 16 vCPUs (AMD EPYC, Intel Xeon).", "RPBE bands of a bulk crystal, in VASP (4 atoms): 5,113 s on 32 vCPUs (AMD EPYC).", "PBEsol bands with spin–orbit coupling of a bulk crystal, in VASP (4 atoms): 16,429 s on 32 vCPUs (AMD EPYC).", "PBEsol relaxation of a wire, in VASP, 2 runs (10 atoms): 317 to 358 s each on 16 vCPUs (AMD EPYC, Intel Xeon).", "r²SCAN relaxation of a wire, in VASP (10 atoms): 283 s on 16 vCPUs (AMD EPYC).", "r²SCAN single point of a wire, in VASP, 4 runs (10 atoms): 248 to 651 s each on 16 vCPUs (AMD EPYC, Intel Xeon).", "r²SCAN bands of a wire, in VASP (10 atoms): 1,015 s on 16 vCPUs (Intel Xeon).", "r²SCAN single point of a bulk crystal, in VASP (4 atoms): 152 s on 16 vCPUs (AMD EPYC).", "PBEsol bands of a wire, in VASP (10 atoms): 510 s on 16 vCPUs (Intel Xeon).", "PBEsol single point of a bulk crystal, in VASP (4 atoms): 66 s on 16 vCPUs (Intel Xeon).", "RPBE bands of a wire, in VASP (10 atoms): 511 s on 16 vCPUs (Intel Xeon).", "RPBE single point of a bulk crystal, in VASP (4 atoms): 87 s on 16 vCPUs (AMD EPYC).", "PBEsol bands with spin–orbit coupling of a wire, in VASP (10 atoms): 3,948 s on 16 vCPUs (Intel Xeon)."]}